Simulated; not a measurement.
{"series": "A film of a polar (Pca2₁) fluorite-type crystal (001), 8 cation planes thick, at the polar bulk's lattice, between TaN(001) electrodes", "what_changes": "the film", "about": "These values are gathered from the members' own records, and the series may have further members that aren't given here. A pair of members is compared in the methods that have both. The methods disagree on it if two put it in opposite orders, each by more than any stated margin, and it's otherwise too close to tell if one is within that margin. Signs are counted likewise. A percentage is null where the mean size is within the margin. Agreement between methods doesn't show that they're right.", "quantities": [{"quantity": "the electron barrier at the top electrode, with the polarisation pointing towards it, with HSE06's band edges, in eV", "methods_and_checks": ["Each is a shorted, periodic stack at 0 K, relaxed in r²SCAN+rVV10 in VASP from one domain, with interfaces that the learned potential PET-MAD proposed. The other methods are single points on that structure. The electrodes are strained onto the film, by amounts and in cells that can differ between members. An alloy is one ordered arrangement. A stack with an electrode of pure Fe, Co or Ni has collinear spin, and any other has no spin, even if it's magnetic. A barrier is the distance from the Fermi level to the film's band edge, extrapolated to its outermost cations along the straight line of the electrostatic potential at its middle's atoms, whose slope is the field. In a polar (001) fluorite that line is fitted with a tail from each face, which falls to 31% a plane, so its field is the one that the middle would have without the faces' distortions. The values with HSE06's edges are r²SCAN+rVV10's, moved by HSE06's shift of the edge in the film's bulk, so for one bulk their changes are r²SCAN+rVV10's own. These ideal interfaces miss our marks against measured ones, which are rough, oxidised and full of defects. Our 52 barriers with HSE06's edges are a mean of 0.6 eV (28%) off, counting three that we couldn't calculate as wholly wrong, and their changes between electrodes 0.47 eV (94%), with 71% of signs right. In GaN the Fermi level always came out too near the valence band, by up to 1.2 eV. In our own tests, HSE06 in the whole stack differed from its edges alone by a mean of 0.15 eV, and by up to 0.7 (25%). An electrode twice as thick moved two stacks' barriers by up to 0.07 eV (3%), and Quantum ESPRESSO matched VASP's PBEsol barriers to a mean of 0.01 eV (under 1%). Faces of nearly the same energy can have very different barriers, and the search can miss a lower one. Between HfO₂, Hf₀.₅Zr₀.₅O₂ and ZrO₂ on one electrode, beyond the usual shift between those films, 30% of the barriers differed by over 0.25 eV (14% of their mean), and the worst by 2.5 eV, which can reverse the change on switching. So such a difference may come from the face that was found, and not from the film or electrode."], "members": [{"member": "HfO₂", "note": "Its cell has 52 Å², with an electrode strained by up to 6%. The film is reconstructed at the face that the polarisation points towards, which can move a barrier by several tenths of an eV. It has doubts on a distorted electrode.", "HSE06's edges on r²SCAN+rVV10's line-up": 1.45}, {"member": "Hf₀.₅Zr₀.₅O₂", "note": "Its cell has 53 Å², with an electrode strained by up to 7%. The film is reconstructed at the face that the polarisation points away from, which can move a barrier by several tenths of an eV.", "HSE06's edges on r²SCAN+rVV10's line-up": 1.36}]}, {"quantity": "the electron barrier at the top electrode, with the polarisation pointing towards it, in eV", "methods_and_checks": ["Each is a shorted, periodic stack at 0 K, relaxed in r²SCAN+rVV10 in VASP from one domain, with interfaces that the learned potential PET-MAD proposed. The other methods are single points on that structure. The electrodes are strained onto the film, by amounts and in cells that can differ between members. An alloy is one ordered arrangement. A stack with an electrode of pure Fe, Co or Ni has collinear spin, and any other has no spin, even if it's magnetic. A barrier is the distance from the Fermi level to the film's band edge, extrapolated to its outermost cations along the straight line of the electrostatic potential at its middle's atoms, whose slope is the field. In a polar (001) fluorite that line is fitted with a tail from each face, which falls to 31% a plane, so its field is the one that the middle would have without the faces' distortions. These ideal interfaces miss our marks against measured ones, which are rough, oxidised and full of defects. Our 52 barriers with HSE06's edges are a mean of 0.6 eV (28%) off, counting three that we couldn't calculate as wholly wrong, and their changes between electrodes 0.47 eV (94%), with 71% of signs right. In GaN the Fermi level always came out too near the valence band, by up to 1.2 eV. In our own tests, HSE06 in the whole stack differed from its edges alone by a mean of 0.15 eV, and by up to 0.7 (25%). An electrode twice as thick moved two stacks' barriers by up to 0.07 eV (3%), and Quantum ESPRESSO matched VASP's PBEsol barriers to a mean of 0.01 eV (under 1%). Faces of nearly the same energy can have very different barriers, and the search can miss a lower one. Between HfO₂, Hf₀.₅Zr₀.₅O₂ and ZrO₂ on one electrode, beyond the usual shift between those films, 30% of the barriers differed by over 0.25 eV (14% of their mean), and the worst by 2.5 eV, which can reverse the change on switching. So such a difference may come from the face that was found, and not from the film or electrode."], "members": [{"member": "HfO₂", "note": "Its cell has 52 Å², with an electrode strained by up to 6%. The film is reconstructed at the face that the polarisation points towards, which can move a barrier by several tenths of an eV. It has doubts on a distorted electrode.", "r²SCAN+rVV10": 1.03, "PBEsol": 0.87, "LDA": 0.82, "RPBE": 0.96, "TASK": 1.38}, {"member": "Hf₀.₅Zr₀.₅O₂", "note": "Its cell has 53 Å², with an electrode strained by up to 7%. The film is reconstructed at the face that the polarisation points away from, which can move a barrier by several tenths of an eV.", "r²SCAN+rVV10": 0.94, "PBEsol": 0.83, "LDA": 0.82, "RPBE": 0.85, "TASK": 1.11}], "agreement": {"margin": 0.05, "all methods": {"on_each_member's_sign": {"agree": 2, "disagree": 0}, "on_each_pair's_order": {"agree": 0, "disagree": 0, "too_close_to_tell": 1}}, "PBEsol against r²SCAN+rVV10": {"on_each_member's_sign": {"agree": 2, "disagree": 0}, "on_each_pair's_order": {"agree": 0, "disagree": 0, "too_close_to_tell": 1}, "mean_difference": -0.135, "mean_absolute_difference_as_percent_of_the_mean_size": 13.7, "mean_absolute_difference_in_changes_between_members_as_percent_of_their_mean_size": 55.6}, "LDA against r²SCAN+rVV10": {"on_each_member's_sign": {"agree": 2, "disagree": 0}, "on_each_pair's_order": {"agree": 0, "disagree": 0, "too_close_to_tell": 1}, "mean_difference": -0.165, "mean_absolute_difference_as_percent_of_the_mean_size": 16.8, "mean_absolute_difference_in_changes_between_members_as_percent_of_their_mean_size": 100.0}, "RPBE against r²SCAN+rVV10": {"on_each_member's_sign": {"agree": 2, "disagree": 0}, "on_each_pair's_order": {"agree": 1, "disagree": 0}, "mean_difference": -0.08, "mean_absolute_difference_as_percent_of_the_mean_size": 8.1, "mean_absolute_difference_in_changes_between_members_as_percent_of_their_mean_size": 22.2}, "TASK against r²SCAN+rVV10": {"on_each_member's_sign": {"agree": 2, "disagree": 0}, "on_each_pair's_order": {"agree": 1, "disagree": 0}, "mean_difference": 0.26, "mean_absolute_difference_as_percent_of_the_mean_size": 26.4, "mean_absolute_difference_in_changes_between_members_as_percent_of_their_mean_size": 200.0}}}, {"quantity": "the electron barrier at the top electrode, with the polarisation pointing away from it, with HSE06's band edges, in eV", "methods_and_checks": ["Each is a shorted, periodic stack at 0 K, relaxed in r²SCAN+rVV10 in VASP from one domain, with interfaces that the learned potential PET-MAD proposed. The other methods are single points on that structure. The electrodes are strained onto the film, by amounts and in cells that can differ between members. An alloy is one ordered arrangement. A stack with an electrode of pure Fe, Co or Ni has collinear spin, and any other has no spin, even if it's magnetic. A barrier is the distance from the Fermi level to the film's band edge, extrapolated to its outermost cations along the straight line of the electrostatic potential at its middle's atoms, whose slope is the field. In a polar (001) fluorite that line is fitted with a tail from each face, which falls to 31% a plane, so its field is the one that the middle would have without the faces' distortions. The values with HSE06's edges are r²SCAN+rVV10's, moved by HSE06's shift of the edge in the film's bulk, so for one bulk their changes are r²SCAN+rVV10's own. These ideal interfaces miss our marks against measured ones, which are rough, oxidised and full of defects. Our 52 barriers with HSE06's edges are a mean of 0.6 eV (28%) off, counting three that we couldn't calculate as wholly wrong, and their changes between electrodes 0.47 eV (94%), with 71% of signs right. In GaN the Fermi level always came out too near the valence band, by up to 1.2 eV. In our own tests, HSE06 in the whole stack differed from its edges alone by a mean of 0.15 eV, and by up to 0.7 (25%). An electrode twice as thick moved two stacks' barriers by up to 0.07 eV (3%), and Quantum ESPRESSO matched VASP's PBEsol barriers to a mean of 0.01 eV (under 1%). Faces of nearly the same energy can have very different barriers, and the search can miss a lower one. Between HfO₂, Hf₀.₅Zr₀.₅O₂ and ZrO₂ on one electrode, beyond the usual shift between those films, 30% of the barriers differed by over 0.25 eV (14% of their mean), and the worst by 2.5 eV, which can reverse the change on switching. So such a difference may come from the face that was found, and not from the film or electrode."], "members": [{"member": "HfO₂", "note": "Its cell has 52 Å², with an electrode strained by up to 6%. The film is reconstructed at the face that the polarisation points towards, which can move a barrier by several tenths of an eV. It has doubts on a distorted electrode.", "HSE06's edges on r²SCAN+rVV10's line-up": 2.24}, {"member": "Hf₀.₅Zr₀.₅O₂", "note": "Its cell has 53 Å², with an electrode strained by up to 7%. The film is reconstructed at the face that the polarisation points away from, which can move a barrier by several tenths of an eV.", "HSE06's edges on r²SCAN+rVV10's line-up": 1.88}]}, {"quantity": "the electron barrier at the top electrode, with the polarisation pointing away from it, in eV", "methods_and_checks": ["Each is a shorted, periodic stack at 0 K, relaxed in r²SCAN+rVV10 in VASP from one domain, with interfaces that the learned potential PET-MAD proposed. The other methods are single points on that structure. The electrodes are strained onto the film, by amounts and in cells that can differ between members. An alloy is one ordered arrangement. A stack with an electrode of pure Fe, Co or Ni has collinear spin, and any other has no spin, even if it's magnetic. A barrier is the distance from the Fermi level to the film's band edge, extrapolated to its outermost cations along the straight line of the electrostatic potential at its middle's atoms, whose slope is the field. In a polar (001) fluorite that line is fitted with a tail from each face, which falls to 31% a plane, so its field is the one that the middle would have without the faces' distortions. These ideal interfaces miss our marks against measured ones, which are rough, oxidised and full of defects. Our 52 barriers with HSE06's edges are a mean of 0.6 eV (28%) off, counting three that we couldn't calculate as wholly wrong, and their changes between electrodes 0.47 eV (94%), with 71% of signs right. In GaN the Fermi level always came out too near the valence band, by up to 1.2 eV. In our own tests, HSE06 in the whole stack differed from its edges alone by a mean of 0.15 eV, and by up to 0.7 (25%). An electrode twice as thick moved two stacks' barriers by up to 0.07 eV (3%), and Quantum ESPRESSO matched VASP's PBEsol barriers to a mean of 0.01 eV (under 1%). Faces of nearly the same energy can have very different barriers, and the search can miss a lower one. Between HfO₂, Hf₀.₅Zr₀.₅O₂ and ZrO₂ on one electrode, beyond the usual shift between those films, 30% of the barriers differed by over 0.25 eV (14% of their mean), and the worst by 2.5 eV, which can reverse the change on switching. So such a difference may come from the face that was found, and not from the film or electrode."], "members": [{"member": "HfO₂", "note": "Its cell has 52 Å², with an electrode strained by up to 6%. The film is reconstructed at the face that the polarisation points towards, which can move a barrier by several tenths of an eV. It has doubts on a distorted electrode.", "r²SCAN+rVV10": 1.82, "PBEsol": 1.61, "LDA": 1.55, "RPBE": 1.71, "TASK": 2.26}, {"member": "Hf₀.₅Zr₀.₅O₂", "note": "Its cell has 53 Å², with an electrode strained by up to 7%. The film is reconstructed at the face that the polarisation points away from, which can move a barrier by several tenths of an eV.", "r²SCAN+rVV10": 1.46, "PBEsol": 1.26, "LDA": 1.26, "RPBE": 1.29, "TASK": 1.72}], "agreement": {"margin": 0.05, "all methods": {"on_each_member's_sign": {"agree": 2, "disagree": 0}, "on_each_pair's_order": {"agree": 1, "disagree": 0}}, "PBEsol against r²SCAN+rVV10": {"on_each_member's_sign": {"agree": 2, "disagree": 0}, "on_each_pair's_order": {"agree": 1, "disagree": 0}, "mean_difference": -0.205, "mean_absolute_difference_as_percent_of_the_mean_size": 12.5, "mean_absolute_difference_in_changes_between_members_as_percent_of_their_mean_size": 2.8}, "LDA against r²SCAN+rVV10": {"on_each_member's_sign": {"agree": 2, "disagree": 0}, "on_each_pair's_order": {"agree": 1, "disagree": 0}, "mean_difference": -0.235, "mean_absolute_difference_as_percent_of_the_mean_size": 14.3, "mean_absolute_difference_in_changes_between_members_as_percent_of_their_mean_size": 19.4}, "RPBE against r²SCAN+rVV10": {"on_each_member's_sign": {"agree": 2, "disagree": 0}, "on_each_pair's_order": {"agree": 1, "disagree": 0}, "mean_difference": -0.14, "mean_absolute_difference_as_percent_of_the_mean_size": 8.5, "mean_absolute_difference_in_changes_between_members_as_percent_of_their_mean_size": 16.7}, "TASK against r²SCAN+rVV10": {"on_each_member's_sign": {"agree": 2, "disagree": 0}, "on_each_pair's_order": {"agree": 1, "disagree": 0}, "mean_difference": 0.35, "mean_absolute_difference_as_percent_of_the_mean_size": 21.3, "mean_absolute_difference_in_changes_between_members_as_percent_of_their_mean_size": 50.0}}}, {"quantity": "the upward polarisation in the film's middle, as a share of the bulk's at the same strain, after relaxing from the upward state", "methods_and_checks": ["Each is a shorted, periodic stack at 0 K, relaxed in r²SCAN+rVV10 in VASP from one domain, with interfaces that the learned potential PET-MAD proposed. The other methods are single points on that structure. The electrodes are strained onto the film, by amounts and in cells that can differ between members. An alloy is one ordered arrangement. A stack with an electrode of pure Fe, Co or Ni has collinear spin, and any other has no spin, even if it's magnetic. The barriers' changes on switching also miss our mark. Eight are a mean of 0.7 eV (130%) from measured ones, which is worse than guessing no change. SrRuO₃'s screening length on BaTiO₃ is 2.1 and 3.4 times two measured ones. An electrode twice as thick moved two stacks' changes by 0.05 eV (14 and 10%). Faces of nearly the same energy can have very different barriers, and the search can miss a lower one. Between HfO₂, Hf₀.₅Zr₀.₅O₂ and ZrO₂ on one electrode, beyond the usual shift between those films, 30% of the barriers differed by over 0.25 eV (14% of their mean), and the worst by 2.5 eV, which can reverse the change on switching. So such a difference may come from the face that was found, and not from the film or electrode."], "members": [{"member": "HfO₂", "note": "Its cell has 52 Å², with an electrode strained by up to 6%. The film is reconstructed at the face that the polarisation points towards, which can move a barrier by several tenths of an eV. It has doubts on a distorted electrode.", "r²SCAN+rVV10": 0.87}, {"member": "Hf₀.₅Zr₀.₅O₂", "note": "Its cell has 53 Å², with an electrode strained by up to 7%. The film is reconstructed at the face that the polarisation points away from, which can move a barrier by several tenths of an eV.", "r²SCAN+rVV10": 0.92}]}, {"quantity": "the top electrode's electron barrier with the polarisation pointing away from it, less that with it pointing towards it, in eV", "methods_and_checks": ["Each is a shorted, periodic stack at 0 K, relaxed in r²SCAN+rVV10 in VASP from one domain, with interfaces that the learned potential PET-MAD proposed. The other methods are single points on that structure. The electrodes are strained onto the film, by amounts and in cells that can differ between members. An alloy is one ordered arrangement. A stack with an electrode of pure Fe, Co or Ni has collinear spin, and any other has no spin, even if it's magnetic. A barrier is the distance from the Fermi level to the film's band edge, extrapolated to its outermost cations along the straight line of the electrostatic potential at its middle's atoms, whose slope is the field. In a polar (001) fluorite that line is fitted with a tail from each face, which falls to 31% a plane, so its field is the one that the middle would have without the faces' distortions. A cubic electrode on a perovskite starts from one registry in both polarities, and otherwise each polarity has its own lowest interfaces. A change in their bonding can outweigh the imperfect screening, and reverse the sign. The barriers' changes on switching also miss our mark. Eight are a mean of 0.7 eV (130%) from measured ones, which is worse than guessing no change. SrRuO₃'s screening length on BaTiO₃ is 2.1 and 3.4 times two measured ones. An electrode twice as thick moved two stacks' changes by 0.05 eV (14 and 10%). Faces of nearly the same energy can have very different barriers, and the search can miss a lower one. Between HfO₂, Hf₀.₅Zr₀.₅O₂ and ZrO₂ on one electrode, beyond the usual shift between those films, 30% of the barriers differed by over 0.25 eV (14% of their mean), and the worst by 2.5 eV, which can reverse the change on switching. So such a difference may come from the face that was found, and not from the film or electrode."], "members": [{"member": "HfO₂", "note": "Its cell has 52 Å², with an electrode strained by up to 6%. The film is reconstructed at the face that the polarisation points towards, which can move a barrier by several tenths of an eV. It has doubts on a distorted electrode.", "r²SCAN+rVV10": 0.79, "PBEsol": 0.74, "LDA": 0.73, "RPBE": 0.75, "TASK": 0.88}, {"member": "Hf₀.₅Zr₀.₅O₂", "note": "Its cell has 53 Å², with an electrode strained by up to 7%. The film is reconstructed at the face that the polarisation points away from, which can move a barrier by several tenths of an eV.", "r²SCAN+rVV10": 0.52, "PBEsol": 0.43, "LDA": 0.44, "RPBE": 0.44, "TASK": 0.61}], "agreement": {"margin": 0.05, "all methods": {"on_each_member's_sign": {"agree": 2, "disagree": 0}, "on_each_pair's_order": {"agree": 1, "disagree": 0}}, "PBEsol against r²SCAN+rVV10": {"on_each_member's_sign": {"agree": 2, "disagree": 0}, "on_each_pair's_order": {"agree": 1, "disagree": 0}, "mean_difference": -0.07, "mean_absolute_difference_as_percent_of_the_mean_size": 10.7, "mean_absolute_difference_in_changes_between_members_as_percent_of_their_mean_size": 14.8}, "LDA against r²SCAN+rVV10": {"on_each_member's_sign": {"agree": 2, "disagree": 0}, "on_each_pair's_order": {"agree": 1, "disagree": 0}, "mean_difference": -0.07, "mean_absolute_difference_as_percent_of_the_mean_size": 10.7, "mean_absolute_difference_in_changes_between_members_as_percent_of_their_mean_size": 7.4}, "RPBE against r²SCAN+rVV10": {"on_each_member's_sign": {"agree": 2, "disagree": 0}, "on_each_pair's_order": {"agree": 1, "disagree": 0}, "mean_difference": -0.06, "mean_absolute_difference_as_percent_of_the_mean_size": 9.2, "mean_absolute_difference_in_changes_between_members_as_percent_of_their_mean_size": 14.8}, "TASK against r²SCAN+rVV10": {"on_each_member's_sign": {"agree": 2, "disagree": 0}, "on_each_pair's_order": {"agree": 1, "disagree": 0}, "mean_difference": 0.09, "mean_absolute_difference_as_percent_of_the_mean_size": 13.7, "mean_absolute_difference_in_changes_between_members_as_percent_of_their_mean_size": 0.0}}}, {"quantity": "the top electrode's effective screening length, in Å", "methods_and_checks": ["Each is a shorted, periodic stack at 0 K, relaxed in r²SCAN+rVV10 in VASP from one domain, with interfaces that the learned potential PET-MAD proposed. The other methods are single points on that structure. The electrodes are strained onto the film, by amounts and in cells that can differ between members. An alloy is one ordered arrangement. A stack with an electrode of pure Fe, Co or Ni has collinear spin, and any other has no spin, even if it's magnetic. A barrier is the distance from the Fermi level to the film's band edge, extrapolated to its outermost cations along the straight line of the electrostatic potential at its middle's atoms, whose slope is the field. In a polar (001) fluorite that line is fitted with a tail from each face, which falls to 31% a plane, so its field is the one that the middle would have without the faces' distortions. The effective screening length is ε₀ times the barrier's change on switching, over the displacement field's. A cubic electrode on a perovskite starts from one registry in both polarities, and otherwise each polarity has its own lowest interfaces. A change in their bonding can outweigh the imperfect screening, and reverse the sign. The barriers' changes on switching also miss our mark. Eight are a mean of 0.7 eV (130%) from measured ones, which is worse than guessing no change. SrRuO₃'s screening length on BaTiO₃ is 2.1 and 3.4 times two measured ones. An electrode twice as thick moved two stacks' changes by 0.05 eV (14 and 10%). Faces of nearly the same energy can have very different barriers, and the search can miss a lower one. Between HfO₂, Hf₀.₅Zr₀.₅O₂ and ZrO₂ on one electrode, beyond the usual shift between those films, 30% of the barriers differed by over 0.25 eV (14% of their mean), and the worst by 2.5 eV, which can reverse the change on switching. So such a difference may come from the face that was found, and not from the film or electrode."], "members": [{"member": "HfO₂", "note": "Its cell has 52 Å², with an electrode strained by up to 6%. The film is reconstructed at the face that the polarisation points towards, which can move a barrier by several tenths of an eV. It has doubts on a distorted electrode.", "r²SCAN+rVV10": 0.076}, {"member": "Hf₀.₅Zr₀.₅O₂", "note": "Its cell has 53 Å², with an electrode strained by up to 7%. The film is reconstructed at the face that the polarisation points away from, which can move a barrier by several tenths of an eV.", "r²SCAN+rVV10": 0.047}]}, {"quantity": "the field along the polarisation, in MV/cm", "methods_and_checks": ["Each is a shorted, periodic stack at 0 K, relaxed in r²SCAN+rVV10 in VASP from one domain, with interfaces that the learned potential PET-MAD proposed. The other methods are single points on that structure. The electrodes are strained onto the film, by amounts and in cells that can differ between members. An alloy is one ordered arrangement. A stack with an electrode of pure Fe, Co or Ni has collinear spin, and any other has no spin, even if it's magnetic. A barrier is the distance from the Fermi level to the film's band edge, extrapolated to its outermost cations along the straight line of the electrostatic potential at its middle's atoms, whose slope is the field. In a polar (001) fluorite that line is fitted with a tail from each face, which falls to 31% a plane, so its field is the one that the middle would have without the faces' distortions. A cubic electrode on a perovskite starts from one registry in both polarities, and otherwise each polarity has its own lowest interfaces. A change in their bonding can outweigh the imperfect screening, and reverse the sign. The barriers' changes on switching also miss our mark. Eight are a mean of 0.7 eV (130%) from measured ones, which is worse than guessing no change. SrRuO₃'s screening length on BaTiO₃ is 2.1 and 3.4 times two measured ones. An electrode twice as thick moved two stacks' changes by 0.05 eV (14 and 10%). Faces of nearly the same energy can have very different barriers, and the search can miss a lower one. Between HfO₂, Hf₀.₅Zr₀.₅O₂ and ZrO₂ on one electrode, beyond the usual shift between those films, 30% of the barriers differed by over 0.25 eV (14% of their mean), and the worst by 2.5 eV, which can reverse the change on switching. So such a difference may come from the face that was found, and not from the film or electrode."], "members": [{"member": "HfO₂", "note": "Its cell has 52 Å², with an electrode strained by up to 6%. The film is reconstructed at the face that the polarisation points towards, which can move a barrier by several tenths of an eV. It has doubts on a distorted electrode.", "r²SCAN+rVV10": -4.45, "PBEsol": -4.16, "LDA": -4.1, "RPBE": -4.21, "TASK": -4.94}, {"member": "Hf₀.₅Zr₀.₅O₂", "note": "Its cell has 53 Å², with an electrode strained by up to 7%. The film is reconstructed at the face that the polarisation points away from, which can move a barrier by several tenths of an eV.", "r²SCAN+rVV10": -2.89, "PBEsol": -2.38, "LDA": -2.45, "RPBE": -2.43, "TASK": -3.4}], "agreement": {"margin": 0.3, "all methods": {"on_each_member's_sign": {"agree": 2, "disagree": 0}, "on_each_pair's_order": {"agree": 1, "disagree": 0}}, "PBEsol against r²SCAN+rVV10": {"on_each_member's_sign": {"agree": 2, "disagree": 0}, "on_each_pair's_order": {"agree": 1, "disagree": 0}, "mean_difference": 0.4, "mean_absolute_difference_as_percent_of_the_mean_size": 10.9, "mean_absolute_difference_in_changes_between_members_as_percent_of_their_mean_size": 14.1}, "LDA against r²SCAN+rVV10": {"on_each_member's_sign": {"agree": 2, "disagree": 0}, "on_each_pair's_order": {"agree": 1, "disagree": 0}, "mean_difference": 0.395, "mean_absolute_difference_as_percent_of_the_mean_size": 10.8, "mean_absolute_difference_in_changes_between_members_as_percent_of_their_mean_size": 5.8}, "RPBE against r²SCAN+rVV10": {"on_each_member's_sign": {"agree": 2, "disagree": 0}, "on_each_pair's_order": {"agree": 1, "disagree": 0}, "mean_difference": 0.35, "mean_absolute_difference_as_percent_of_the_mean_size": 9.5, "mean_absolute_difference_in_changes_between_members_as_percent_of_their_mean_size": 14.1}, "TASK against r²SCAN+rVV10": {"on_each_member's_sign": {"agree": 2, "disagree": 0}, "on_each_pair's_order": {"agree": 1, "disagree": 0}, "mean_difference": -0.5, "mean_absolute_difference_as_percent_of_the_mean_size": 13.6, "mean_absolute_difference_in_changes_between_members_as_percent_of_their_mean_size": 1.3}}}]}